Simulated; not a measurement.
{"formula": "Sr2Ag4InGe3", "space_group": "P-4m2", "property": "relaxed structure and formation energy", "method": {"name": "r²SCAN", "program": "dft", "known_error": "On alloys and other crystals with few anions or none in our tests, it missed measured formation enthalpies by 0.05 eV per atom and volumes by 1.5% on average. Its competing phases and elements may have used any of our builds. Put on one zero, their energies agreed within 0.13 meV per atom in nine of ten, but about one magnetic run in fifty ended in another state."}, "notes": ["A learned potential took the relaxation's first steps, and DFT finished it. No distortion of lower symmetry was looked for, except any that an order of spins or orbitals brings, so the crystal may be unstable against one.", "The hull is built from a list of measured and predicted phases of these elements, in the same method. Most of those were relaxed by a learned potential and then loosely by DFT, which in a few left the potential's cell as it was.", "In our tests the cohesive energies of 22 transition metals missed by 0.4 eV per atom on average, and a compound carries its elements' errors in proportion.", "The states at the Fermi level are averaged over about 0.1 eV.", "A label such as Ag1 counts that element's sites, in the structure's order.", "The formation energy is relative to fcc Sr (ferromagnetic in r²SCAN, unlike the real metal; the moments lower that metal by about 8 meV per Sr atom), fcc Ag, tetragonal In and diamond Ge.", "Our list of phases has no other structure of this formula, so none was compared."], "values": {"formation_energy_eV_per_atom": -0.304, "energy_above_hull_meV_per_atom": 78, "cohesive_energy_eV_per_atom": 3.21, "band_gap_eV": 0.0, "states_at_fermi_level_per_eV_per_atom": 0.41, "unenhanced_sommerfeld_coefficient_mJ_per_K2_per_mol_of_atoms": 0.96, "density_g_per_cm3": 6.93, "volume_Å3_per_atom": 22.49, "magnetic_order": "none", "dimensions_of_bonding": 3, "is_polar": false, "nearest_neighbours_Å": {"Ag–Ge": 2.57, "Ag–In": 2.77, "Sr–Ge": 3.38}, "neighbours": {"Sr": "6 Ge (4 at 3.38 and 2 at 3.73 Å), 8 Ag (4 at 3.42 and 4 at 3.50 Å) and 2 In at 3.73 Å [1 more Ge at 4.17 Å]", "Ag1 and Ag2": "4 Ge at 2.67 Å, 4 Ag at 3.14 Å and 4 Sr at 3.50 Å", "Ag3": "3 Ge (1 at 2.57 and 2 at 2.77 Å), 2 In at 2.77 Å and 4 Sr at 3.42 Å", "In": "4 Ag at 2.77 Å, 4 Ge at 3.14 Å and 4 Sr at 3.73 Å [distorted cuboctahedron]", "Ge1": "4 Ag at 2.77 Å, 4 In at 3.14 Å and 4 Sr at 3.73 Å [distorted cuboctahedron]", "Ge2": "5 Ag (1 at 2.57 and 4 at 2.67 Å) and 4 Sr at 3.38 Å"}, "lowest_mixture_of_other_formulas": [{"formula": "Sr2AgGe3", "space_group": "Fmmm", "share_of_atoms": 0.6, "formation_energy_eV_per_atom": -0.6, "structure_is_from": "OQMD"}, {"formula": "Ag3In", "space_group": "Pmmn", "share_of_atoms": 0.4, "formation_energy_eV_per_atom": -0.054, "structure_is_by_analogy": true}], "energy_above_that_mixture_meV_per_atom": 78}, "structure": {"cell": {"a": 4.445, "c": 11.383}, "sites": [["Sr", "2g", 0, 0.5, 0.2372], ["Ag", "1a", 0, 0, 0], ["Ag", "1b", 0.5, 0.5, 0], ["Ag", "2g", 0, 0.5, 0.6452], ["In", "1c", 0.5, 0.5, 0.5], ["Ge", "1d", 0, 0, 0.5], ["Ge", "2g", 0, 0.5, 0.8708]], "relaxed_in": "r²SCAN", "before_relaxation": {"source": "a calculated one from the Alexandria database", "space_group": "P-4m2", "cell": {"a": 4.478, "c": 11.54}, "sites": [["Sr", "2g", 0, 0.5, 0.2367], ["Ag", "1a", 0, 0, 0], ["Ag", "1b", 0.5, 0.5, 0], ["Ag", "2g", 0, 0.5, 0.6464], ["In", "1c", 0.5, 0.5, 0.5], ["Ge", "1d", 0, 0, 0.5], ["Ge", "2g", 0, 0.5, 0.8705]]}}, "notes_on_the_results": {"notes": ["No lower state came from starting with parallel or opposed spins."]}, "run_times": {"relaxation_and_ground_state": ["The learned potential PET-MAD, first guess at the structure, which DFT may not use (10 atoms): 13 s on 4 vCPUs (AMD EPYC).", "r²SCAN single point, 10 runs: from 11 s (10 atoms, 36 k-points, spin-polarised) to 45 s (20 atoms, 72 k-points, spin-polarised, light settings) on 4 vCPUs (AMD EPYC), summing to 4.0 min.", "r²SCAN single point (20 atoms, 72 k-points, spin-polarised, light settings): 27 s on 16 vCPUs (AMD EPYC).", "r²SCAN relaxation, 2 runs (10 atoms, 5 steps): 13 s (196 k-points) and 14 s (384 k-points) on 16 vCPUs (AMD EPYC).", "r²SCAN single point with band energies (10 atoms, 196 k-points, bands at 121 k-points): 13 s on 16 vCPUs (AMD EPYC).", "Together these used 35 vCPU-minutes."]}}